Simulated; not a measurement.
{"formula": "Ca8Ag2Sn", "space_group": "C2/m", "property": "optical response and colour of a metal", "method": {"name": "r²SCAN", "program": "dft", "known_error": "In our tests on 21 metals, its reflectance near 633 nm missed the measured one by 4 percentage points in the median, but by 19 to 28 in copper, TiN and AuAl₂, and in an earlier test by 38 in VN."}, "notes": ["The spectrum is that of independent particles, without local fields or spin–orbit coupling. The free electrons' damping isn't calculated, but taken as 0.1 eV. The transitions between bands are smeared by 0.1 eV, and their lifetimes, which would smooth peaks and dips, are left out.", "A reflectance is a flat surface's at normal incidence, and the colour is that of its mirror reflection in daylight. They and ε are means over polarisations. The film is free-standing and has that mean ε, and the sunlight is AM1.5G. The sphere is far smaller than the wavelength, and a value for a range is a mean over photon energy.", "The lowest plasmon is taken as the first energy at which ε₁ rises through zero with an ε₂ under 2, or under 5 if that zero is sharp. The strongest peak of energy loss can lie far higher. Over 8 eV ε₁ often grazes zero, so the plasmon can be many eV wide, and another zero could have counted. Its energy hasn't been tested against measurement."], "structure": {"cell": {"a": 9.405, "b": 14.101, "c": 5.668, "beta": 105.01}, "sites": [["Ca", "4g", 0, 0.2362, 0], ["Ca", "4i", 0.3742, 0, 0.1876], ["Ca", "8j", 0.1962, 0.1283, 0.5864], ["Ag", "4h", 0, 0.3158, 0.5], ["Sn", "2a", 0, 0, 0]], "relaxed_in": "r²SCAN", "starting_structure": "a calculated one from the Alexandria database"}, "values": {"unscreened_plasma_energy_of_free_electrons_eV": 2.3, "least_unscreened_plasma_energy_over_polarisations_eV": 1.97, "polarisation_of_plasmon_and_onset": "in the direction in which the crystal conducts best", "lowest_plasmon_eV": 10.2, "interband_onset_eV": null, "reflectance_percent": {"450 nm": 53, "550 nm": 56, "633 nm": 63, "650 nm": 64}, "permittivity_at_633_nm": {"ε1": -7.2, "ε2": 9.9}, "interband_ε2": {"0.5 eV": 62, "0.75 eV": 48, "1 eV": 37, "1.25 eV": 23, "1.5 eV": 18, "2 eV": 9.4, "3 eV": 4.9, "5 eV": 2.9}, "plasmonic_quality_−ε1/ε2_at_633_nm": 0.73, "colour_CIELAB": {"L*": 80, "a*": 3, "b*": 4, "C*": 5}, "sunlight_absorbed_by_an_opaque_piece_percent": 38, "daylight_through_a_10_nm_film_percent": 43, "width_of_hyperbolic_range_eV": 0.0, "absorption_of_a_small_sphere_in_water_um2_per_um3": {"400 to 700 nm": 39, "700 to 1350 nm": 6.2}, "mean_interband_ε2_from_800_to_2500_nm": 36}, "ground_state": {"method": "r²SCAN", "program": "dft", "energy_above_hull_meV_per_atom": 89, "magnetic_order": "none"}, "notes_on_the_results": {"notes": ["The free electrons' plasma energy is 2.30 eV (2.5 along b, 2.4 at 9° from a and 2.0 nearly perpendicular to the ab plane). The plasmon is given for light polarised in the direction in which the crystal conducts best. That polarisation's ε₁ first rises through zero at 0.43 eV, but with an ε₂ of 60 that is too damped to count as a plasmon. The lowest zero that is sharp, or has little loss, is the plasmon at 10.20 eV.", "For light polarised in the direction in which the crystal conducts best, the ε₂ of the transitions between bands is already over 1 at 0.3 eV, the lowest energy that is looked at, so no onset is given. A clear window, in which it stays under 1 just above the plasmon, is looked for only where the plasmon lies under 5 eV.", "At 633 nm, depending on the polarisation, the reflectance runs from 60 to 69%, a contrast of 9 points.", "The absorption of a small sphere of it in water has no strong, clear peak between 0.5 and 5 eV, but rises to 88 μm² per μm³ by 5 eV. The sphere's plasmon needs ε₁ near −3.5 and a small ε₂.", "From 5.39 eV to 5.92 eV, ε₁ is negative for one polarisation and positive for another, and that is the widest of several such stretches. But to count as hyperbolic it has to be larger in size than ε₂ in both, and no such range is 0.05 eV wide. Within that stretch it comes nearest at 5.76 eV, where ε is −0.65 + 3.0i at 26° from c and 0.43 + 3.2i along b."]}, "run_times": {"this_property": ["r²SCAN single point with independent-particle optics (11 atoms, 175 k-points, 205 bands, k·p interpolation between the k-points): 62 s on 16 vCPUs (AMD EPYC)."]}}